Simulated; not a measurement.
{"property": "formation energy and charge levels of a defect in a 2D semiconductor or insulator", "host": "monolayer MoTe₂ (2H)", "formula": "MoTe2", "defect": "Bi on a site of Mo", "symbol": "Bi_Mo", "series": ["Atoms on a site of Mo, in monolayer MoTe₂, with what is put in changing", "Monolayers with Bi on the site of a cation, with the host changing"], "method": "Plane-wave PAW DFT in our DFT code, on a free-standing monolayer that repeats only in its plane, with no symmetry and no vibrations. r²SCAN+rVV10 made 97 rough relaxations in a cell of 36 sites at one k-point, from different sites, remade bonds, random moves and net spins, and from the lowest neutral shapes among 120 relaxations in the learned potential PET-MAD and in another. r²SCAN+rVV10 relaxed the lowest few at each charge in the main cell of 108 sites at Γ, and HSE06, which has no dispersion here, relaxed the lowest few of those, and each charge's shape at the next. r²SCAN+rVV10 also tried HSE06's lowest. rev-vdW-DF2 relaxed only r²SCAN+rVV10's lowest, or failing that HSE06's. Each of these three functionals has its own lattice, which is held. Forces were brought under 0.025 eV/Å. The charges from −2 to +2 were tried. The screened hybrid is a single point on HSE06's structure. It is r²SCAN with a share of exact exchange that follows the sheet's calculated screening, from 5% at short range to 100% at long range. Spin–orbit coupling is only in the values that name it, which are single points with any moment along the normal. Each listed charge's lowest state in the main cell was tested by our DFT code's search for lower electronic states. A charged cell is corrected to a lone defect by our own form of the dielectric-slab correction (after Komsa and others, Phys. Rev. X 4, 031044), with r²SCAN+rVV10's static polarisabilities and the far atoms' potentials.", "lab_check_and_known_error": "This kind missed its lab check for levels, sites and ionisation energies, and passed it for the type of doping. The levels were measured by tunnelling in Mo and W dichalcogenides on substrates, while these sheets are free, and are themselves uncertain by 0.1 to 0.35 eV. With spin–orbit shifts added, HSE06's one-electron levels missed 21 measured depths by 0.30 eV on average (14% of the gap, against a mark of 10%), mostly by being shallower, and ordered 87% of clearly different pairs rightly. Its charge transition levels missed 12 by 0.29 eV (15%), the screened hybrid's by 0.27 (14%), and both ordered only 55% rightly. HSE06 had the measured type of doping in 24 of 26 cases, and the site, shape or spin in 10 of 14, some of them measured on thicker crystals, and two hosts' ionisation energies missed by 3% on average. Before doubtful measurements were set aside those were 25 of 29, 10 of 15 and, for three hosts, 6%. No formation energy was checked against a measurement. In r²SCAN+rVV10, and mostly in Mo and W dichalcogenides, a cell about twice as large moved formation energies and levels by 0.02 eV on average (under 1% of the mean energy or gap), though a shallow carrier's can move by 0.2. In that functional VASP repeated 49 formation energies to 0.02 eV on average (0.7% of their mean size), and 99 levels to under 0.01 eV (0.3% of the gap). In 59 cases from across this kind, a search with three times the starts found an HSE06 state that was over 0.1 eV lower (4% of a typical gap) at 10 of 195 charges, by up to 0.85 eV, though at none in a Mo or W dichalcogenide.", "definitions": "A defect counts as named while its guests stay near their sites and no other atom leaves its own by most of a bond. Other defects of the same atoms, such as swaps, weren't searched in full. Charge transition levels are thermodynamic, between the lowest shapes and spins found at each charge, and include the weakly screened energy of charging a sheet in vacuum. Of the band gaps, only the screened hybrid's and G₀W₀'s have that energy too, so a level just beyond another method's edge (a negative depth) can be inside a free sheet's gap. The screened hybrid's depths can be a few tenths of an eV too large, as its gap is mostly wider than G₀W₀'s and lacks spin–orbit coupling. A substrate or a dielectric would narrow the gap, and make donors and acceptors shallower. A carrier spreads over the cell if its mean weight on the outer half of the atoms is over 60% of that on all. A charge that is only such a carrier isn't counted, and a method that doesn't hold a charge has no value for its levels. A defect that is positive at mid-gap acts as a donor, and one that is negative as an acceptor, while a neutral one may still be a deep trap. There two charges are given where a level lies within 0.1 eV, and a neutral defect's spread carrier counts as given up. The screening length is 2π times the in-plane polarisability. One-electron levels are Kohn–Sham eigenvalues above that method's valence band, aligned by the far atoms with no charge correction. They're among the ten bands on either side of the last filled one, less those that spread over the cell. Without spin or spin–orbit coupling each holds two electrons. HSE06's solid reservoirs have r²SCAN+rVV10's cells, which are scaled to its own minimum unless they hold layers, chains or molecules. In a limit that is rich in one of the host's elements, the monolayer sets the other's, and no further compound is considered. A method in which the monolayer is unstable against its elements has no such limits. Heights count from the bent sheet, and nearest atoms are in Å from the defect's middle, with z along the normal. Moments are Hirshfeld's. A small v is a vacancy.", "notes": ["Bi_Mo(+1) has another spin within 0.05 eV in HSE06, so its spin is undecided.", "Bi_Mo(0) is counted, in r²SCAN+rVV10 and the runs that start from it, with a net spin of 1 μB.", "Bi_Mo(0) has another spin within 0.05 eV in HSE06, so its spin is undecided.", "Bi_Mo(-1) has another spin within 0.05 eV in HSE06, so its spin is undecided.", "Bi_Mo(-1) has opposed moments in HSE06, which favours them, so it may be a broken-symmetry stand-in for the true spin state. Its largest moment is 0.8 μB there, and 0.6 in r²SCAN+rVV10.", "Bi_Mo(-2) has opposed moments in HSE06, which favours them, so it may be a broken-symmetry stand-in for the true spin state. Its largest moment is 0.8 μB there, and 0.7 in r²SCAN+rVV10.", "In HSE06 the level to the charge +2 lies well inside the valence band, and isn't listed.", "In HSE06 and the screened hybrid the charge -2 is stable over less than 0.15 eV, which is within the method's error."], "host_values": {"lattice_constants_Å": {"HSE06": [3.512], "r²SCAN+rVV10": [3.54], "rev-vdW-DF2": [3.538]}, "bonds_in_HSE06_Å": {"Mo–Te": [2.7]}, "band_gap_eV": {"HSE06": 1.57, "screened hybrid": 1.9, "r²SCAN+rVV10": 1.17, "rev-vdW-DF2": 1.11, "r²SCAN+rVV10 with spin–orbit coupling": 1.04, "G₀W₀ from r²SCAN, on HSE06's structure": 1.67}, "valence_band_from_the_vacuum_eV": {"HSE06": -5.22, "screened hybrid": -5.4, "r²SCAN+rVV10": -5.08, "rev-vdW-DF2": -5.08, "r²SCAN+rVV10 with spin–orbit coupling": -4.95}, "static_screening_length_in_r²SCAN+rVV10_Å": 67.6, "carriers_trapped_by_the_perfect_sheet": {"about": "In the same cells and methods, the sheet with no defect was searched for a pair of holes or of electrons that traps itself, from joined atoms and broken bonds, and in HSE06 for a single carrier, from a few distortions. A positive depth means that they are lower trapped than in the band, and a negative one that the state is metastable. No barrier to trapping was calculated, and none of this was checked against a measurement.", "states": [{"carriers": "an electron", "structure_in_HSE06": "No bond is made or broken. The largest moment is 0.78 μB, on Mo.", "transition": "(0/-1)", "below_the_conduction_band_eV": {"HSE06": -0.06, "screened hybrid": 0.02}}, {"carriers": "two electrons", "structure_in_HSE06": "No bond is made or broken. The largest moment is 0.80 μB, on Mo.", "transition": "(0/-2)", "below_the_conduction_band_eV": {"HSE06": -0.33, "screened hybrid": -0.24}}]}, "formation_energy_eV_per_formula_unit": {"HSE06": -1.0, "r²SCAN+rVV10": -0.66, "rev-vdW-DF2": -0.53}}, "formation_energy_when_neutral_eV": {"caution": "Some of these results are doubtful; see the notes after them.", "from solid Bi (R-3m) and bcc Mo": {"HSE06": 4.03, "r²SCAN+rVV10": 3.68, "rev-vdW-DF2": 3.6}, "on the two limits": "They are lower bounds, since a guest's own compounds with the host's elements may form first, which can raise them by several eV.", "Mo-rich, with Bi from solid Bi (R-3m)": {"HSE06": 4.03, "r²SCAN+rVV10": 3.68, "rev-vdW-DF2": 3.6}, "Te-rich, with Bi from solid Bi (R-3m)": {"HSE06": 3.03, "r²SCAN+rVV10": 3.02, "rev-vdW-DF2": 3.07}, "notes_on_the_results": {"caution": ["At the charge 0, r²SCAN+rVV10 has another shape or spin than HSE06, and rev-vdW-DF2 starts from that."]}}, "charge_with_the_Fermi_level_at_mid_gap": {"HSE06": "0 or -1", "screened hybrid": "0", "r²SCAN+rVV10": "0 or -1", "rev-vdW-DF2": "0 or -1"}, "charges_stable_within_the_gap": {"HSE06": [1, 0, -1, -2], "screened hybrid": [1, 0, -1, -2]}, "charge_transition_levels": [{"transition": "(+1/0)", "caution": "Some of these results are doubtful; see the notes after them.", "from_the_vacuum_eV": {"HSE06": -5.0, "screened hybrid": -5.0, "r²SCAN+rVV10": -5.01, "rev-vdW-DF2": -5.08, "r²SCAN+rVV10 with spin–orbit coupling": -4.98}, "above_the_valence_band_eV": {"HSE06": 0.22, "screened hybrid": 0.4, "r²SCAN+rVV10": 0.06, "rev-vdW-DF2": 0.0, "r²SCAN+rVV10 with spin–orbit coupling": -0.04}, "below_the_conduction_band_eV": {"HSE06": 1.35, "screened hybrid": 1.51, "r²SCAN+rVV10": 1.11, "rev-vdW-DF2": 1.11, "r²SCAN+rVV10 with spin–orbit coupling": 1.07}, "notes_on_the_results": {"caution": ["At the charge 0, r²SCAN+rVV10 has another shape or spin than HSE06, and rev-vdW-DF2 starts from that."]}}, {"transition": "(0/-1)", "caution": "Some of these results are doubtful; see the notes after them.", "from_the_vacuum_eV": {"HSE06": -4.41, "screened hybrid": -4.34, "r²SCAN+rVV10": -4.4, "rev-vdW-DF2": -4.47, "r²SCAN+rVV10 with spin–orbit coupling": -4.37}, "above_the_valence_band_eV": {"HSE06": 0.81, "screened hybrid": 1.06, "r²SCAN+rVV10": 0.68, "rev-vdW-DF2": 0.61, "r²SCAN+rVV10 with spin–orbit coupling": 0.58}, "below_the_conduction_band_eV": {"HSE06": 0.76, "screened hybrid": 0.85, "r²SCAN+rVV10": 0.5, "rev-vdW-DF2": 0.5, "r²SCAN+rVV10 with spin–orbit coupling": 0.46}, "notes_on_the_results": {"caution": ["At the charge 0, r²SCAN+rVV10 has another shape or spin than HSE06, and rev-vdW-DF2 starts from that."]}}, {"transition": "(-1/-2)", "from_the_vacuum_eV": {"HSE06": -3.71, "screened hybrid": -3.7, "r²SCAN+rVV10": -3.67, "rev-vdW-DF2": -3.7, "r²SCAN+rVV10 with spin–orbit coupling": -3.66}, "above_the_valence_band_eV": {"HSE06": 1.51, "screened hybrid": 1.7, "r²SCAN+rVV10": 1.4, "rev-vdW-DF2": 1.38, "r²SCAN+rVV10 with spin–orbit coupling": 1.28}, "below_the_conduction_band_eV": {"HSE06": 0.06, "screened hybrid": 0.21, "r²SCAN+rVV10": -0.23, "rev-vdW-DF2": -0.28, "r²SCAN+rVV10 with spin–orbit coupling": -0.25}, "notes_on_the_results": {"caution": ["In HSE06 and the screened hybrid the perfect sheet's own level for trapped electrons is deeper than this one or within 0.2 eV of it, so in this step the defect holds them little better, if at all."]}}], "agreement_of_the_methods": "HSE06, r²SCAN+rVV10 and rev-vdW-DF2 agree on the sign of the formation energy from the elements, and span 0.43 eV, or 11% of the largest. HSE06, screened hybrid, r²SCAN+rVV10 and rev-vdW-DF2 agree on its charge at mid-gap, though a level lies close to there. From the vacuum, the 4 functionals' (+1/0) levels span 0.08 eV, or 5% of HSE06's gap. From the vacuum, the 4 functionals' (0/-1) levels span 0.13 eV, or 8% of HSE06's gap. From the vacuum, the 4 functionals' (-1/-2) levels span 0.04 eV, or 3% of HSE06's gap.", "states": [{"charge": 1, "method": "HSE06", "net_spin_μB": 2, "structure": "One Bi lies on a site of Mo, with 6 Te at 2.97 Å.", "largest_moments_μB": ["Mo 0.44", "Mo 0.44", "Mo 0.44", "Mo 0.44", "Mo 0.44", "Mo 0.44", "Mo 0.11"], "Bader_charges_e": ["Bi +0.79"], "one_electron_levels_in_the_gap_eV": {"HSE06": ["0.64: up, empty, 67% on Te, 27% on Mo, 6% on Bi", "0.96: up, empty, 73% on Mo, 26% on Te", "1.41 (×2): up, empty, 62% on Mo, 35% on Te", "0.15: down, filled, 49% on Mo, 47% on Te", "0.82 (×2): down, empty, 66% on Mo, 31% on Te", "1.08: down, empty, 54% on Mo, 43% on Te"], "r²SCAN+rVV10 with spin–orbit coupling": ["0.31 (×2): empty", "0.36: empty", "0.59 (×2): empty", "0.94: empty", "1.02: empty"]}, "charge_correction_eV": 0.65, "nearest_atoms": ["Bi 0.00 0.00 -0.01", "Te 0.00 2.34 1.81", "Te 2.03 -1.17 1.81", "Te -2.03 -1.17 1.81", "Te 2.03 -1.17 -1.82", "Te -2.03 -1.17 -1.82", "Te 0.00 2.35 -1.82", "Mo 1.82 3.24 0.00", "Mo -1.90 -3.20 0.00", "Mo -1.82 3.24 0.00", "Mo 1.90 -3.20 0.00", "Mo 3.72 -0.04 0.00", "Mo -3.72 -0.04 0.00"], "next_states_found": [{"higher_by_eV": {"HSE06": 0.04}, "net_spin_μB": 0, "structure": "One Bi lies 0.05 Å sideways from a site of Mo, with 6 Te at 2.97 Å. Its moments are opposed (a broken-symmetry state), so this isn't a true gap between multiplets."}, {"higher_by_eV": {"HSE06": 0.14}, "net_spin_μB": 4, "structure": "One Bi lies on a site of Mo, with 6 Te at 2.98 Å."}]}, {"charge": 0, "method": "HSE06", "net_spin_μB": 3, "structure": "One Bi lies on a site of Mo, with 6 Te at 2.99 Å.", "largest_moments_μB": ["Mo 0.49", "Mo 0.49", "Mo 0.48", "Mo 0.48", "Mo 0.48", "Mo 0.48", "Mo -0.10"], "Bader_charges_e": ["Bi +0.82"], "one_electron_levels_in_the_gap_eV": {"HSE06": ["0.31: up, filled, 68% on Te, 26% on Mo, 6% on Bi", "1.06: up, empty, 75% on Mo, 25% on Te", "1.47 (×2): up, empty, 62% on Mo, 36% on Te", "0.22: down, filled, 49% on Mo, 47% on Te, 5% on Bi", "0.95 (×2): down, empty, 65% on Mo, 32% on Te", "1.20: down, empty, 54% on Mo, 43% on Te"], "r²SCAN+rVV10 with spin–orbit coupling": ["0.12 (×2): filled", "0.43: empty", "0.46: empty", "0.61: empty", "0.75: empty", "1.03: empty"]}, "nearest_atoms": ["Bi 0.00 0.00 0.00", "Te 2.01 -1.16 1.88", "Te -2.01 -1.16 1.88", "Te 0.00 2.32 -1.88", "Te 2.01 -1.16 -1.88", "Te -2.01 -1.16 -1.88", "Te 0.00 2.32 1.88", "Mo -1.79 3.22 0.00", "Mo 1.80 3.21 0.00", "Mo -3.68 -0.06 0.00", "Mo 1.89 -3.16 0.00", "Mo 3.68 -0.05 0.00", "Mo -1.89 -3.16 0.00"], "next_states_found": [{"higher_by_eV": {"HSE06": 0.0}, "net_spin_μB": 1, "structure": "One Bi lies on a site of Mo, with 6 Te at 2.98 (×4) and 2.99 (×2) Å. Its moments are opposed (a broken-symmetry state), so this isn't a true gap between multiplets."}]}, {"charge": -1, "method": "HSE06", "net_spin_μB": 0, "structure": "One Bi lies on a site of Mo, with 6 Te at 2.96 (×4) and 3.00 (×2) Å.", "largest_moments_μB": ["Mo 0.77", "Mo 0.77", "Mo -0.49", "Mo -0.45", "Mo -0.41", "Mo -0.35", "Mo 0.17"], "Bader_charges_e": ["Bi +0.84"], "one_electron_levels_in_the_gap_eV": {"HSE06": ["0.27 (×2): up, filled, 57% on Mo, 40% on Te", "1.06: up, empty, 49% on Mo, 47% on Te", "0.20: down, filled, 68% on Mo, 31% on Te", "0.30: down, filled, 49% on Te, 47% on Mo", "0.98: down, empty, 48% on Mo, 48% on Te", "1.42: down, empty, 72% on Mo, 26% on Te"], "r²SCAN+rVV10 with spin–orbit coupling": ["0.16 (×2): filled", "0.22 (×2): filled", "0.62 (×2): empty", "0.98: empty"]}, "charge_correction_eV": 0.64, "nearest_atoms": ["Bi 0.00 0.00 0.00", "Te 2.01 -1.13 1.86", "Te 2.01 -1.13 -1.86", "Te -2.02 -1.13 1.85", "Te -2.02 -1.14 -1.85", "Te 0.00 2.37 1.83", "Te 0.00 2.37 -1.83", "Mo 1.89 -3.14 0.00", "Mo -1.89 -3.13 0.00", "Mo 1.79 3.28 0.00", "Mo -1.79 3.28 0.00", "Mo 3.71 -0.04 0.00", "Mo -3.72 -0.04 0.00"], "next_states_found": [{"higher_by_eV": {"HSE06": 0.0}, "net_spin_μB": 2, "structure": "One Bi lies on a site of Mo, with 6 Te at 2.98 Å. Its moments are opposed (a broken-symmetry state), so this isn't a true gap between multiplets."}, {"higher_by_eV": {"HSE06": 0.15}, "net_spin_μB": 4, "structure": "One Bi lies on a site of Mo, with 6 Te at 2.99 Å."}]}, {"charge": -2, "method": "HSE06", "net_spin_μB": 1, "structure": "One Bi lies 0.36 Å sideways from a site of Mo, with 6 Te at 2.95 (×4) and 3.14 (×2) Å and 2 Mo at 3.32 Å.", "largest_moments_μB": ["Mo 0.81", "Mo 0.81", "Mo -0.54", "Mo -0.54", "Mo 0.18", "Te 0.12", "Te 0.12"], "Bader_charges_e": ["Bi +0.79"], "one_electron_levels_in_the_gap_eV": {"HSE06": ["0.04: up, filled, 69% on Mo, 30% on Te", "0.07: up, filled, 79% on Te, 18% on Mo", "0.16: up, filled, 65% on Mo, 32% on Te", "0.29: up, filled, 65% on Mo, 33% on Te", "0.48: up, filled, 64% on Te, 31% on Mo, 5% on Bi", "0.13: down, filled, 70% on Mo, 27% on Te", "0.24 (×2): down, filled, 55% on Te, 43% on Mo", "0.36: down, filled, 59% on Te, 36% on Mo, 5% on Bi", "1.19: down, empty, 53% on Mo, 44% on Te"], "r²SCAN+rVV10 with spin–orbit coupling": ["0.04: filled", "0.08: filled", "0.14: filled", "0.23: filled", "0.27 (×2): filled", "0.40: filled", "0.81: empty"]}, "charge_correction_eV": 2.62, "nearest_atoms": ["Bi 0.00 0.00 0.00", "Te -2.23 -1.29 1.78", "Te -2.23 -1.29 -1.79", "Te -0.35 2.18 -1.96", "Te 1.71 -1.39 -1.96", "Te -0.35 2.18 1.95", "Te 1.71 -1.39 1.96", "Mo 3.31 -0.22 0.00", "Mo 1.46 2.98 0.00", "Mo -2.23 -3.33 0.00", "Mo -4.00 -0.27 0.00", "Mo 1.64 -3.34 0.00", "Mo -2.08 3.09 0.00", "Te 3.18 1.83 -1.76", "Te 3.18 1.83 1.76"]}], "lowest_neutral_shapes_of_the_search": [{"method": "r²SCAN+rVV10, roughly, in the small cell", "above_the_lowest_eV": 0.0, "net_spin_μB": 3, "structure": "One Bi lies 0.29 Å sideways from a site of Mo, with 6 Te at 2.95 (×4) and 3.12 (×2) Å and 2 Mo at 3.42 Å."}, {"method": "r²SCAN+rVV10, roughly, in the small cell", "above_the_lowest_eV": 0.05, "net_spin_μB": 1, "structure": "One Bi lies 0.05 Å sideways from a site of Mo, with 6 Te at 2.96 (×4) and 3.00 (×2) Å."}, {"method": "r²SCAN+rVV10, roughly, in the small cell", "above_the_lowest_eV": 0.27, "net_spin_μB": 1, "structure": "One Bi lies 0.58 Å sideways from a site of Mo, with 6 Te at 2.93 (×4) and 3.26 (×2) Å and 2 Mo at 3.09 and 3.16 Å."}, {"method": "r²SCAN+rVV10, roughly, in the small cell", "above_the_lowest_eV": 1.9, "net_spin_μB": 1, "structure": "One Mo lies 0.51 Å along the normal and 1.12 Å sideways from a site of Mo, with 6 Te at 2.60, 2.67, 2.71, 2.90 (×2) and 3.24 Å, 1 Bi at 2.98 Å and 2 Mo at 3.14 and 3.38 Å. From it, that site's other neighbours are 1 Te at 4.21 Å. One Bi lies 0.27 Å along the normal and 0.42 Å sideways from a site of Mo, with 4 Te at 2.84, 2.92, 2.94 and 3.01 Å and 3 Mo at 2.98, 3.14 and 3.28 Å. From it, that site's other neighbours are 2 Te at 3.45 and 3.72 Å. Those two sites are 3.54 Å apart, in one plane of atoms. Of the host's atoms, these have drawn together: Te–Te from 3.54 to 2.98 Å."}], "run_times": ["r²SCAN+rVV10 single point in our DFT code (36 atoms): 14 s on 4 vCPUs (AMD EPYC).", "r²SCAN+rVV10 rough relaxations of the search, up to eight in turn, in our DFT code, 24 runs (36 atoms): 40 to 1,906 s each on 4 vCPUs (AMD EPYC 9755).", "relaxations with a learned potential, and not DFT (36 atoms): 14 s on one shared H100.", "relaxations with the learned potential PET-MAD, and not DFT (36 atoms): 70 s on 16 vCPUs (AMD EPYC).", "r²SCAN+rVV10 single point in our DFT code, 7 runs (108 atoms): 43 to 245 s each on 16 vCPUs (AMD EPYC, AMD EPYC 9755, Intel Xeon 6975P-C).", "r²SCAN+rVV10 relaxation in our DFT code, 14 runs (108 atoms): 166 to 794 s each on 16 vCPUs (AMD EPYC 9755, Intel Xeon 6975P-C).", "HSE06 single point in our DFT code (108 atoms): 14 s on one H100.", "HSE06 relaxation in our DFT code, 18 runs (108 atoms): 15 to 86 s each on one H100.", "HSE06 search for a lower electronic state in our DFT code, 5 runs (108 atoms): 53 to 67 s each on one H100.", "r²SCAN+rVV10 search for a lower electronic state in our DFT code, 7 runs (108 atoms): 623 to 4,408 s each on 16 vCPUs (AMD EPYC 9755, Intel Xeon 6975P-C, Intel Xeon Platinum 8488C).", "screened hybrid single point in our DFT code (108 atoms): 31 s on one H200.", "screened hybrid single point with a search for a lower electronic state in our DFT code, 5 runs (108 atoms): 138 to 198 s each on one H100.", "rev-vdW-DF2 single point in our DFT code (108 atoms): 26 s on 16 vCPUs (AMD EPYC).", "rev-vdW-DF2 relaxation with a search for a lower electronic state in our DFT code, 5 runs (108 atoms): 346 to 459 s each on 16 vCPUs (AMD EPYC 9755).", "r²SCAN+rVV10 spin–orbit single point in our DFT code (108 atoms): 15 s on one H200.", "r²SCAN+rVV10 spin–orbit single point with a search for a lower electronic state in our DFT code, 5 runs (108 atoms): 62 to 84 s each on one H100."]}